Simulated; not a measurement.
{"formula": "BaTa4O6", "space_group": "P4/mmm", "property": "electric field gradients and quadrupole couplings", "method": {"name": "r²SCAN", "program": "dft", "known_error": "In our tests on 74 crystals, 83 quadrupole couplings of various elements lay typically 10% from the measured ones, and within 25% four times in five, though small ones can be far off."}, "notes": ["The gradients are for atoms at rest. Vzz is the tensor's principal value of largest size. A coupling is the size of eQVzz/h, for the isotope's tabulated quadrupole moment Q (Stone, IAEA, INDC(NDS)-0833, 2021). A site's number counts its element's sites in the structure's order.", "Spin–orbit coupling is left out, which can move the gradients at and beside Ta. In our tests it moved some heavy elements' by next to nothing, and Bi's in Bi₂Se₃ by over half."], "caution": "Some of these results are doubtful; see the notes after them.", "structure": {"cell": {"a": 4.182, "c": 8.185}, "sites": [["Ba", "1a", 0, 0, 0], ["Ta", "2e", 0, 0.5, 0.5], ["Ta", "2h", 0.5, 0.5, 0.2553], ["O", "1b", 0, 0, 0.5], ["O", "1c", 0.5, 0.5, 0], ["O", "4i", 0, 0.5, 0.2411]], "relaxed_in": "r²SCAN", "starting_structure": "a calculated one from the Alexandria database"}, "values": {"sites": {"Ba": {"Vzz_1e21_V_per_m2": 0.92, "asymmetry": 0.0, "isotope": "137Ba", "quadrupole_coupling_size_MHz": 5.27, "highest_NQR_line_MHz": 2.63}, "Ta1": {"Vzz_1e21_V_per_m2": -39.4, "asymmetry": 0.28, "isotope": "181Ta", "quadrupole_coupling_size_MHz": 3021, "highest_NQR_line_MHz": 642}, "Ta2": {"Vzz_1e21_V_per_m2": -25.3, "asymmetry": 0.0, "isotope": "181Ta", "quadrupole_coupling_size_MHz": 1942, "highest_NQR_line_MHz": 416}, "O1": {"Vzz_1e21_V_per_m2": -2.15, "asymmetry": 0.0, "Vzz_axis": "along c", "isotope": "17O", "quadrupole_coupling_size_MHz": 1.33, "highest_NQR_line_MHz": 0.398}, "O2": {"Vzz_1e21_V_per_m2": 4.4, "asymmetry": 0.0, "Vzz_axis": "along c (towards a neighbouring Ta)", "isotope": "17O", "quadrupole_coupling_size_MHz": 2.73, "highest_NQR_line_MHz": 0.818}, "O3": {"Vzz_1e21_V_per_m2": 1.57, "asymmetry": 0.07, "Vzz_axis": "at right angles to c (towards a neighbouring Ta)", "isotope": "17O", "quadrupole_coupling_size_MHz": 0.974, "highest_NQR_line_MHz": 0.292}}}, "ground_state": {"method": "r²SCAN", "program": "dft", "energy_above_hull_meV_per_atom": 18, "magnetic_order": "none"}, "notes_on_the_results": {"notes": ["By Löwdin's projections, O1's p orbital along the axis of Vzz holds 1.69 electrons, and the two across it 1.62 each on average; O2's p orbital along the axis of Vzz holds 1.59 electrons, and the two across it 1.70 each on average; O3's p orbital along the axis of Vzz holds 1.62 electrons, and the two across it 1.66 each on average. These counts move charge from anions to cations, so they compare only between sites with like neighbours, and to about 0.03 electron. In our tests an imbalance of under 0.2 electron followed the gradient poorly.", "At Ba, Ta1 and Ta2, a coarser mesh of k-points may change the gradient by up to a quarter, or by 0.04 × 10²¹ V/m² where it is small."]}, "run_times": {"this_property": ["r²SCAN single point with electric field gradients (11 atoms, 1,280 k-points): 5 s on 16 vCPUs (AMD EPYC).", "r²SCAN single point with electric field gradients (11 atoms, 576 k-points): 13 s on 4 vCPUs (AMD EPYC).", "r²SCAN single point (11 atoms, 576 k-points): 22 s on 4 vCPUs (AMD EPYC).", "Together these used 3.7 vCPU-minutes."]}}